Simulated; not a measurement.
{"formula": "Pd8PtSb2", "space_group": "Immm", "property": "optical response and colour of a metal", "method": {"name": "r²SCAN", "program": "dft", "known_error": "In our tests on 21 metals, its reflectance near 633 nm missed the measured one by 4 percentage points in the median, but by 19 to 28 in copper, TiN and AuAl₂, and in an earlier test by 38 in VN."}, "notes": ["The spectrum is that of independent particles, without local fields or spin–orbit coupling. The free electrons' damping isn't calculated, but taken as 0.1 eV. The transitions between bands are smeared by 0.1 eV, and their lifetimes, which would smooth peaks and dips, are left out.", "A reflectance is a flat surface's at normal incidence, and the colour is that of its mirror reflection in daylight. They and ε are means over polarisations. The film is free-standing and has that mean ε, and the sunlight is AM1.5G. The sphere is far smaller than the wavelength, and a value for a range is a mean over photon energy.", "The lowest plasmon is taken as the first energy at which ε₁ rises through zero with an ε₂ under 2, or under 5 if that zero is sharp."], "structure": {"cell": {"a": 4.129, "b": 7.39, "c": 11.862}, "sites": [["Pd", "4g", 0, 0.2879, 0], ["Pd", "4i", 0, 0, 0.1528], ["Pd", "8l", 0, 0.232, 0.3408], ["Pt", "2b", 0, 0.5, 0.5], ["Sb", "4j", 0.5, 0, 0.317]], "relaxed_in": "r²SCAN", "starting_structure": "a calculated one from the Alexandria database"}, "values": {"unscreened_plasma_energy_of_free_electrons_eV": 4.19, "least_unscreened_plasma_energy_over_polarisations_eV": 3.76, "polarisation_of_plasmon_and_onset": "along a", "lowest_plasmon_eV": null, "interband_onset_eV": null, "reflectance_percent": {"450 nm": 56, "550 nm": 61, "633 nm": 62, "650 nm": 62}, "permittivity_at_633_nm": {"ε1": -7.3, "ε2": 20}, "interband_ε2": {"0.5 eV": 87, "0.75 eV": 51, "1 eV": 43, "1.25 eV": 33, "1.5 eV": 26, "2 eV": 19, "3 eV": 11, "5 eV": 5.2}, "plasmonic_quality_−ε1/ε2_at_633_nm": 0.37, "colour_CIELAB": {"L*": 82, "a*": 0, "b*": 4, "C*": 4}, "sunlight_absorbed_by_an_opaque_piece_percent": 34, "daylight_through_a_10_nm_film_percent": 24, "width_of_hyperbolic_range_eV": 0.0, "absorption_of_a_small_sphere_in_water_um2_per_um3": {"400 to 700 nm": 18, "700 to 1350 nm": 4.4}, "mean_interband_ε2_from_800_to_2500_nm": 44}, "ground_state": {"method": "r²SCAN", "program": "dft", "energy_above_hull_meV_per_atom": 21, "magnetic_order": "none"}, "notes_on_the_results": {"notes": ["The free electrons' plasma energy is 4.19 eV (4.6 along a, 3.8 along b and 4.2 along c). The plasmon is given for light polarised along a, where the crystal conducts best. That polarisation's ε₁ first rises through zero at 4.87 eV, but with an ε₂ of 5.1 that is too damped to count as a plasmon. That polarisation has no plasmon up to 24 eV.", "For light polarised along a, the ε₂ of the transitions between bands is already over 1 at 0.3 eV, the lowest energy that is looked at, so no onset is given.", "At 633 nm, depending on the polarisation, it reflects 63% along a, 61% along b and 62% along c, a contrast of 2 points.", "The absorption of a small sphere of it in water has no strong, clear peak between 0.5 and 5 eV, but rises to 70 μm² per μm³ by 5 eV. The sphere's plasmon needs ε₁ near −3.5 and a small ε₂.", "From 5.50 eV to 7.28 eV, ε₁ is negative for one polarisation and positive for another, and that is the widest of several such stretches. But to count as hyperbolic it has to be larger in size than ε₂ in both, and no such range is 0.05 eV wide. Within that stretch it comes nearest at 6.48 eV, where ε is 0.49 + 4.9i along a, 0.02 + 4.8i along b and −0.26 + 4.8i along c."]}, "run_times": {"this_property": ["r²SCAN single point with independent-particle optics (11 atoms, 432 k-points, 198 bands, k·p interpolation between the k-points): 4.2 min on 4 vCPUs (AMD EPYC)."]}}